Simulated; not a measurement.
{"formula": "Er2Pt", "space_group": "Pnma", "property": "orbital make-up of the electronic states", "method": {"name": "r²SCAN, with Löwdin's projections of the states", "program": "our DFT code", "known_error": "In our tests on 61 crystals, our DFT code and VASP agreed within 0.05 eV on a centre and 1 point on a share nine times in ten, but another choice of orbitals often changes a share by 10 to 60% of itself, and typically moves a centre by 0.1 eV, or by 0.3 for an early metal's d and 0.7 for a metal's p."}, "notes": ["Our DFT code projects the states on free atoms' orbitals, made orthogonal by Löwdin's method, and our own script averages over energy, so counts and shares are approximate.", "A shell's centre is the mean energy of the middle 80% of its filled states, over all its element's atoms, and its marks are the means around their 10% and 90% points. Its count includes its share of the bonds, so a formally empty shell has one too.", "Energies are from the Fermi level, and states are counted down to −12 eV, or −17 for Er 5d. A shell may have gaps between its marks, so its centre is a mean and needn't be a level. Weight in a distant band can pull a mark far out, and the centre too.", "Densities of states are of both spins, and are converged to about 5%, except beside narrow peaks and in dips. Those at the Fermi level are averaged over about 0.1 eV, so beside a steep edge they take in its tail.", "The rest of the states lies in shells that aren't named, such as most elements' outer s, or in no orbital, as between the atoms. Most metals' empty p shells aren't projected on, so their neighbours' counts and shares take in part of that weight.", "The d shell of Er is wide enough to take in part of the neighbours' states, so its weight in the filled states and at the Fermi level can be too high.", "These states are calculated without spin–orbit coupling, which would split Pt 5d.", "The remaining notes are on the crystal's structure and ground state.", "Er is calculated as trivalent, with its 4f electrons held in the core, so their moment and levels are left out. Its PAW file is pslibrary's, regenerated with an added f projector that was set by agreement with VASP.", "The ground state's values with spin–orbit coupling are our DFT code's without it, plus the changes that VASP finds in r²SCAN, since our DFT code can't add it with our PAW files that hold 4f electrons in the core."], "structure": {"cell": {"a": 7.03, "b": 4.72, "c": 8.655}, "sites": [["Er", "4c", 0.009, 0.25, 0.1672], ["Er", "4c", 0.1437, 0.25, 0.581], ["Pt", "4c", 0.2412, 0.25, 0.9076]], "relaxed_in": "r²SCAN", "starting_structure": "a measured one from the Crystallography Open Database"}, "values": {"filled_shells": {"Er 5d": {"electrons_per_atom": 2.1, "centre_eV": -2.13, "lower_mark_eV": -4.4, "upper_mark_eV": -0.2}, "Pt 5d": {"electrons_per_atom": 8.9, "centre_eV": -3.74, "lower_mark_eV": -4.2, "upper_mark_eV": -3.3}}, "states_at_the_fermi_level_per_eV_per_atom": 0.83, "mean_states_per_eV_per_atom_in_ranges_from_the_fermi_level": {"−1.5 to 0 eV": 0.58, "−0.3 to 0 eV": 0.81, "0 to 0.3 eV": 0.81, "0 to 1.5 eV": 0.63}, "shares_at_the_fermi_level_percent": {"Er 5d": 73, "Pt 5d": 5, "the rest": 21}, "states_at_the_fermi_level_per_eV_per_atom_of_its_element": {"Er 5d": 0.92, "Pt 5d": 0.13}}, "ground_state": {"method": "r²SCAN", "program": "our DFT code", "energy_above_hull_meV_per_atom": 0, "magnetic_order_without_4f_moments": "none"}, "repeats": [{"of": "the analysis of the shells", "report": ["Our own script projected VASP's r²SCAN states of our DFT code's structure on free atoms' orbitals, made orthogonal by Löwdin's method, so counts and shares are approximate.", "Filled states per atom, of the shells that this analysis covers, with their centre, and in brackets their mean energies around the 10% and the 90% mark: Er 5d, 2.1 electrons at −2.18 eV (−4.39 to −0.24); Pt 5d, 8.8 electrons at −3.74 eV (−4.21 to −3.26).", "Energies are from the Fermi level, and states are counted down to −12 eV, or −17 for Er 5d. A shell may have gaps between its marks, and a little weight in a distant band can pull either one far out. The d shell of Er is wide enough to take in part of its neighbours' states, so its count can be too high."]}, {"of": "the analysis of the Fermi level", "report": ["Our own script projected VASP's r²SCAN states of our DFT code's structure on free atoms' orbitals, made orthogonal by Löwdin's method, so counts and shares are approximate.", "States at the Fermi level, per eV and per atom of each element: Er 5d 0.914 and Pt 5d 0.134. So the states there are 73% Er 5d, 5% Pt 5d and 22% in other orbitals. The d shell of Er is wide enough to take in part of its neighbours' states, so its share can be too high.", "All the states, of both spins, per eV and atom: 0.837 at the Fermi level. Below it they average 0.812 over 0.3 eV and 0.583 over 1.5 eV, and above it 0.810 and 0.624.", "Within 1.5 eV of the Fermi level, and averaged over about 0.1 eV, that density is highest (1.25) at the upper end of that range. It is lowest (0.17) at +1.05 eV."]}], "notes_on_the_results": {"notes": ["Within 1.5 eV of the Fermi level the density of states, per eV and atom and averaged over about 0.1 eV, is highest (1.26) at the upper end of that range. Within 1.5 eV of the Fermi level it is lowest (0.17) at +1.05 eV."]}, "run_times": {"this_property": ["Our DFT code, r²SCAN single point with density of states (12 atoms, 160 k-points, 1,120-point k-mesh for the density of states): 45 s on 16 vCPUs (AMD EPYC)."]}}